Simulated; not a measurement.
{"formula": "WRh2Pt2", "space_group": "C2/m", "property": "orbital make-up of the electronic states", "method": {"name": "r²SCAN, with Löwdin's projections of the states", "program": "our DFT code", "known_error": "In our tests on 61 crystals, our DFT code and VASP agreed within 0.05 eV on a centre and 1 point on a share nine times in ten, but another choice of orbitals often changes a share by 10 to 60% of itself, and typically moves a centre by 0.1 eV, or by 0.3 for an early metal's d and 0.7 for a metal's p."}, "notes": ["Our DFT code projects the states on free atoms' orbitals, made orthogonal by Löwdin's method, and our own script averages over energy, so counts and shares are approximate.", "A shell's centre is the mean energy of the middle 80% of its filled states, over all its element's atoms, and its marks are the means around their 10% and 90% points. Its count includes its share of the bonds, so a formally empty shell has one too.", "Energies are from the Fermi level, and states are counted down to −12 eV, or −17 for W 5d. A shell may have gaps between its marks, so its centre is a mean and needn't be a level. Weight in a distant band can pull a mark far out, and the centre too.", "Densities of states are of both spins, and are converged to about 5%, except beside narrow peaks and in dips. Those at the Fermi level are averaged over about 0.1 eV, so beside a steep edge they take in its tail.", "The rest of the states lies in shells that aren't named, such as most elements' outer s, or in no orbital, as between the atoms. Most metals' empty p shells aren't projected on, so their neighbours' counts and shares take in part of that weight.", "These states are calculated without spin–orbit coupling, which would split Pt 5d and W 5d."], "values": {"filled_shells": {"W 5d": {"electrons_per_atom": 4.8, "centre_eV": -3.35, "lower_mark_eV": -6.3, "upper_mark_eV": -0.6}, "Rh 4d": {"electrons_per_atom": 8.2, "centre_eV": -2.95, "lower_mark_eV": -5.8, "upper_mark_eV": -0.7}, "Pt 5d": {"electrons_per_atom": 8.8, "centre_eV": -4.0, "lower_mark_eV": -6.2, "upper_mark_eV": -1.1}}, "states_at_the_fermi_level_per_eV_per_atom": 1.07, "mean_states_per_eV_per_atom_in_ranges_from_the_fermi_level": {"−1.5 to 0 eV": 1.01, "−0.3 to 0 eV": 1.15, "0 to 0.3 eV": 1.02, "0 to 1.5 eV": 0.59}, "shares_at_the_fermi_level_percent": {"Rh 4d": 46, "Pt 5d": 30, "W 5d": 14, "the rest": 10}, "states_at_the_fermi_level_per_eV_per_atom_of_its_element": {"W 5d": 0.74, "Rh 4d": 1.23, "Pt 5d": 0.81}}, "structure": {"cell": {"a": 8.67, "b": 3.864, "c": 6.144, "beta": 134.65}, "sites": [["W", "2a", 0, 0, 0], ["Rh", "4i", 0.3927, 0, 0.1865], ["Pt", "4i", 0.2035, 0, 0.6027]], "relaxed_in": "r²SCAN", "starting_structure": "a calculated one from the Alexandria database"}, "ground_state": {"method": "r²SCAN", "program": "our DFT code", "energy_above_hull_meV_per_atom": 49, "magnetic_order": "none"}, "notes_on_the_results": {"notes": ["Within 1.5 eV of the Fermi level the density of states, per eV and atom and averaged over about 0.1 eV, is highest (1.42) at the lower end of that range. Within 1.5 eV of the Fermi level it is lowest (0.23) at +0.95 eV."]}, "run_times": {"this_property": ["Our DFT code, r²SCAN single point with density of states (5 atoms, 11×11×11 k-mesh, 20×20×20 k-mesh for the density of states): 29 s on 16 vCPUs (AMD EPYC)."]}}